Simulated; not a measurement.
{"formula": "Sc2CO", "space_group": "Pmmn", "property": "Bader charges", "method": {"name": "r²SCAN, with Bader's analysis of the density", "program": "our DFT code", "known_error": "In our tests on over 100 crystals, our DFT code's and VASP's mean charges of an element differed by 0.01 e in the median, and by about 0.3 e at most, in perchlorates, where our DFT code's match a calculation with all the electrons."}, "notes": ["Sites are numbered by element in the order of the structure's list, and are given only where an element's atoms differ by 0.05 e or more.", "A Bader charge is not an oxidation state: in a salt it's usually smaller, and in an alloy it also counts how the atoms share the space.", "Our own script averages the atoms' charges, and gives any maximum of the density on a bond between two like atoms of a non-metal or metalloid to those atoms.", "Electrons between the atoms, as in an electride, count as an atom's unless the density has a maximum there."], "caution": "The crystal's structure or ground state is in some doubt; see the notes after the results.", "values": {"mean_charges_e": {"Sc": 1.81, "C": -2.13, "O": -1.49}, "charges_of_unlike_sites_e": {"Sc1": 1.78, "Sc2": 1.84}, "mean_basin_volumes_Å3": {"Sc": 9.2, "C": 16.2, "O": 13.3}}, "structure": {"origin_choice": 2, "cell": {"a": 3.237, "b": 4.546, "c": 6.503}, "sites": [["Sc", "2a", 0.25, 0.25, 0.1176], ["Sc", "2a", 0.25, 0.25, 0.6343], ["C", "2b", 0.25, 0.75, 0.1358], ["O", "2b", 0.25, 0.75, 0.6171]], "relaxed_in": "r²SCAN", "starting_structure": "a calculated one from the Alexandria database"}, "ground_state": {"method": "r²SCAN", "program": "our DFT code", "energy_above_hull_meV_per_atom": 24, "magnetic_order": "none"}, "notes_on_the_results": {"notes": ["The remaining notes are on the crystal's structure and ground state.", "The crystal lies 24 meV per atom above another structure of this formula, one from our own calculations in space group I4_1/amd.", "The ground state's bands, in r²SCAN, touch or overlap only slightly, and that functional can close a real gap."]}, "run_times": {"this_property": ["Our DFT code, r²SCAN single point with Bader charges (8 atoms, 880 k-points): 20 s on 4 vCPUs (Intel Xeon)."]}}